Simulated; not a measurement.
{"material": "Ta2AlC", "structure_type": "211 MAX phase", "space_group": "P6_3/mmc (194)", "method": "Plane-wave PAW DFT, on a perfect, fully ordered crystal. r²SCAN, PBEsol and RPBE each relaxed it at 0 K within its space group, and searched its primitive cell for a lower electronic or magnetic state. Each keeps its own lattice. The main method is r²SCAN, whose lattice and moments any further method takes, with no such search. Spin–orbit coupling is left out unless it's named. Each film or square line is a flawless single crystal at 295 K, with the bulk's bands, and with walls that are assumed to scatter every electron diffusely. Grain boundaries, liners, surface states and confinement are left out, so the narrowest widths only show that model's limit. It's solved in the relaxation-time approximation, in which each state takes the transport time of the nearest patch of the Fermi surface in the bulk's full Boltzmann solution for scattering by phonons. A mean is over 192 evenly spread orientations, as for long grains in series.", "lab_check": "This model passed its lab check on elemental metals' films. With diffuse faces the main method differed from 16 measured rises in resistivity of thin single-crystal films, of 6 elemental metals and nearly all from one laboratory, by 39% on average (12 too low), where our limit for passing is 50%, and gave about half of the one magnet's. It differed from 12 less certain values by a factor of 1.5 on average. An earlier study of this model missed a stricter limit on more films. Lines are unchecked. No compound has a firm check.", "conventional_cell_by_method": {"r²SCAN": {"a_A": 3.0756, "c_A": 13.9304}, "PBEsol": {"a_A": 3.0681, "c_A": 13.8511}, "RPBE": {"a_A": 3.1092, "c_A": 14.0318}}, "primitive_cell_in_r²SCAN": {"vectors_A": [[3.0756, 0.0, 0.0], [-1.5378, 2.6635, 0.0], [0.0, 0.0, 13.9304]], "fractional_sites": [["Ta", 0.3333, 0.6667, 0.5902], ["Ta", 0.6667, 0.3333, 0.4098], ["Ta", 0.6667, 0.3333, 0.0902], ["Ta", 0.3333, 0.6667, 0.9098], ["Al", 0.3333, 0.6667, 0.25], ["Al", 0.6667, 0.3333, 0.75], ["C", 0.0, 0.0, 0.0], ["C", 0.0, 0.0, 0.5]]}, "largest_difference_from_a_fuller_solution_on_the_Cartesian_axes_at_5_to_20_nm_percent": {"r²SCAN": 1.0, "PBEsol": 0.9, "RPBE": 0.8, "r²SCAN with spin–orbit coupling": 0.9}, "widths_nm": [2, 3, 4, 5, 7, 10, 15, 20, 30, 50], "mean_resistivity_uohm_cm": {"r²SCAN": {"bulk": 23.6, "film": [78.6, 62.1, 53.4, 47.8, 41.2, 36.0, 31.8, 29.6, 27.5, 25.8], "line": [149.0, 107.0, 86.6, 74.0, 59.5, 48.4, 39.8, 35.5, 31.3, 28.1]}, "PBEsol": {"bulk": 22.0, "film": [72.4, 57.4, 49.3, 44.3, 38.2, 33.4, 29.5, 27.6, 25.6, 24.1], "line": [136.0, 98.8, 79.7, 68.2, 54.9, 44.8, 36.9, 33.0, 29.1, 26.1]}, "RPBE": {"bulk": 24.5, "film": [77.2, 61.4, 53.0, 47.7, 41.3, 36.3, 32.3, 30.2, 28.2, 26.7], "line": [143.0, 104.0, 84.3, 72.4, 58.5, 48.1, 39.9, 35.8, 31.8, 28.7]}, "r²SCAN with spin–orbit coupling": {"bulk": 36.3, "film": [104.0, 83.6, 72.7, 65.9, 57.7, 51.3, 46.2, 43.6, 41.0, 39.0], "line": [184.0, 136.0, 111.0, 96.1, 78.9, 65.9, 55.7, 50.6, 45.6, 41.7]}}, "least_and_most_of_the_orientations_tried_in_r²SCAN_uohm_cm": {"film": {"5 nm": [13.9, 102.0], "10 nm": [11.8, 78.4], "20 nm": [10.7, 64.9]}, "line": {"5 nm": [22.8, 155.0], "10 nm": [16.4, 104.0], "20 nm": [13.0, 77.4]}}, "by_top_face_in_r²SCAN_uohm_cm": {"(0001), with the current along [11-20]": {"film": {"5 nm": 13.9, "10 nm": 11.8, "20 nm": 10.7}, "line": {"5 nm": 22.8, "10 nm": 16.4, "20 nm": 13.0}}, "(0001), with the current at right angles to [11-20]": {"film": {"5 nm": 13.9, "10 nm": 11.8, "20 nm": 10.7}, "line": {"5 nm": 26.9, "10 nm": 18.2, "20 nm": 13.7}}, "(10-10), with the current along [-12-10]": {"film": {"5 nm": 17.6, "10 nm": 14.1, "20 nm": 12.0}, "line": {"5 nm": 22.8, "10 nm": 16.4, "20 nm": 13.0}}, "(10-10), with the current at right angles to [-12-10]": {"film": {"5 nm": 99.8, "10 nm": 77.2, "20 nm": 64.4}, "line": {"5 nm": 154.0, "10 nm": 104.0, "20 nm": 77.4}}, "(11-20), with the current along [1-100]": {"film": {"5 nm": 22.8, "10 nm": 16.3, "20 nm": 12.8}, "line": {"5 nm": 26.9, "10 nm": 18.2, "20 nm": 13.7}}, "(11-20), with the current at right angles to [1-100]": {"film": {"5 nm": 102.0, "10 nm": 78.4, "20 nm": 64.9}, "line": {"5 nm": 155.0, "10 nm": 104.0, "20 nm": 77.4}}, "(10-11), with the current along [-12-10]": {"film": {"5 nm": 17.9, "10 nm": 14.2, "20 nm": 12.0}, "line": {"5 nm": 22.9, "10 nm": 16.5, "20 nm": 13.1}}, "(10-11), with the current at right angles to [-12-10]": {"film": {"5 nm": 98.6, "10 nm": 75.6, "20 nm": 62.8}, "line": {"5 nm": 152.0, "10 nm": 102.0, "20 nm": 75.4}}}, "mean_resistivity_of_a_10_nm_line": {"range_across_methods_as_percent_of_their_mean": 41.0, "over_copper's_in_the_same_functional": {"r²SCAN": 5.96, "PBEsol": 5.58, "RPBE": 5.54, "r²SCAN with spin–orbit coupling": 8.11}}, "mean_resistivity_of_a_5_nm_line": {"range_across_methods_as_percent_of_their_mean": 36.0, "over_copper's_in_the_same_functional": {"r²SCAN": 5.1, "PBEsol": 4.75, "RPBE": 4.69, "r²SCAN with spin–orbit coupling": 6.63}}, "run_times": ["r²SCAN relaxation of the crystal, with a search for lower electronic states, in the DFT code (8 atoms): 62 s on 32 vCPUs (AMD EPYC).", "PBEsol relaxation of the crystal, with a search for lower electronic states, in the DFT code (8 atoms): 26 s on 32 vCPUs (AMD EPYC).", "RPBE relaxation of the crystal, with a search for lower electronic states, in the DFT code (8 atoms): 71 s on 32 vCPUs (AMD EPYC).", "r²SCAN phonons and phonon-limited resistivity, in the DFT code (8 atoms): 939 s on 32 vCPUs (AMD EPYC).", "PBEsol phonons and phonon-limited resistivity, in the DFT code (8 atoms): 637 s on 32 vCPUs (AMD EPYC).", "RPBE phonons and phonon-limited resistivity, in the DFT code (8 atoms): 611 s on 32 vCPUs (AMD EPYC).", "r²SCAN with spin–orbit coupling phonons and phonon-limited resistivity, in the DFT code (8 atoms): 4,445 s on 32 vCPUs (AMD EPYC)."]}